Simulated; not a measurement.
{"formula": "K2FeF5", "space_group": "Pnma", "property": "Bader charges", "method": {"name": "r²SCAN+U (U = 2.5 eV on Fe), with Bader's analysis of the density", "program": "our DFT code", "known_error": "In our tests on over 100 crystals, our DFT code's and VASP's mean charges of an element differed by 0.01 e in the median, and by about 0.3 e at most, in perchlorates, where our DFT code's match a calculation with all the electrons."}, "notes": ["A Bader charge is not an oxidation state: in a salt it's usually smaller, and in an alloy it also counts how the atoms share the space.", "Our own script averages the atoms' charges, and gives any maximum of the density on a bond between two like atoms of a non-metal or metalloid to those atoms.", "The remaining notes are on the crystal's structure and ground state.", "In our tests on five chlorides and bromides, the gap in r²SCAN with a U was up to 1.5 eV too narrow. We have tested no fluoride, whose gap may be several eV too narrow.", "r²SCAN+U can choose the wrong magnetic order, or give one to a crystal that really has none."], "values": {"mean_charges_e": {"K": 0.9, "Fe": 2.11, "F": -0.78}, "mean_basin_volumes_Å3": {"K": 18.8, "Fe": 7.2, "F": 14.9}}, "structure": {"cell": {"a": 7.326, "b": 5.662, "c": 11.519}, "sites": [["K", "4c", 0.0171, 0.25, 0.223], ["K", "4c", 0.3417, 0.25, 0.9152], ["Fe", "4c", 0.3279, 0.25, 0.5632], ["F", "4a", 0, 0, 0], ["F", "4c", 0.2197, 0.25, 0.4098], ["F", "4c", 0.4761, 0.25, 0.6981], ["F", "8d", 0.1743, 0.0031, 0.6151]], "relaxed_in": "r²SCAN+U (U = 2.5 eV on Fe)", "starting_structure": "a measured one from the Crystallography Open Database"}, "ground_state": {"method": "r²SCAN+U", "program": "our DFT code", "energy_above_hull_meV_per_atom": 0, "magnetic_order": "antiferromagnetic"}, "run_times": {"this_property": ["Our DFT code, r²SCAN+U single point with Bader charges (32 atoms, 80 k-points, spin-polarised): 99 s on 16 vCPUs (AMD EPYC)."]}}